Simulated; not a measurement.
{"series": "On surfaces of AlF₃, a metal atom takes 3 Cl in exchange for the surface's halide", "what_changes": "the face or the site", "about": "These values are gathered from the members' own records, and the series may have further members that aren't given here. A pair of members is compared in the methods that have both. The methods disagree on it if two put it in opposite orders, each by more than any stated margin, and it's otherwise too close to tell if one is within that margin. Signs are counted likewise. A percentage is null where the mean size is within the margin. Agreement between methods doesn't show that they're right.", "quantities": [{"quantity": "the energy to take up the last ligand from its acid, in eV", "methods_and_checks": ["A model of a step in thermal atomic layer etching. Materials and reagents are varied systematically, so this pair needn't be a known or workable etch. Each value is the energy of its equation's right side less the left, so a large positive one is a very unfavourable step. What isn't in square brackets is a gas. Each gas is the one written molecule, though some would condense or form dimers, as those of Al and Ga do strongly. Plane-wave PAW DFT, with no zero-point terms. Learned potentials proposed the structures, r²SCAN+rVV10 converged them, and any other method is a single point on those. RPBE has no dispersion term, so can put a state that dispersion binds, as it does a large adsorbed molecule, far too high. This sort missed our check against the temperatures at which chlorosilanes and TiCl₄ begin to etch fluoride powders, which tests only an order. Over 17 cases, the energy of an atom's whole removal from one flat face in r²SCAN+rVV10 put 28 of 38 like pairs (74%) in the measured order, where the mark was 75% and chance gives 50%. Those cases rest on seven slabs, and no other ligand or sort of surface was tested. With two or more ligands on the atom, one search alone can miss a far lower form. "], "members": [{"member": "amorphous AlF₃", "note": "[Al with 2 Cl] + HCl → [Al with 3 Cl] + HF. By a learned potential, the surface with 3 Cl on its Al atom and 3 F fewer is metastable by about 0.4 eV. Its own record lists a doubt.", "r²SCAN+rVV10": 0.91, "HSE06-D3(BJ)": 0.74, "rev-vdW-DF2": 0.86, "RPBE": 0.98, "ωB97M-V": 0.86}, {"member": "α-AlF₃(01-12) at its fivefold site", "note": "[Al with 2 Cl] + HCl → [Al with 3 Cl] + HF. With 3 Cl, 1 Cl lies under the surface, and no way there was calculated. So that state's energy isn't that of binding on top. By a learned potential, the surface with 3 Cl on its Al atom and 3 F fewer is metastable by about 1.4 eV.", "r²SCAN+rVV10": 1.58, "HSE06-D3(BJ)": 1.38, "rev-vdW-DF2": 1.46, "ωB97M-V": 1.49}, {"member": "α-AlF₃(01-12) at its sixfold site", "note": "[Al with 2 Cl] + HCl → [Al with 3 Cl] + HF. With 3 Cl, 1 Cl lies under the surface, and no way there was calculated. So that state's energy isn't that of binding on top. By a learned potential, the surface with 3 Cl on its Al atom and 3 F fewer is metastable by about 0.9 eV.", "r²SCAN+rVV10": 1.34, "HSE06-D3(BJ)": 1.06, "rev-vdW-DF2": 1.16, "RPBE": 1.05, "ωB97M-V": 1.23}, {"member": "α-AlF₃(01-12) with one added AlF₃ unit", "note": "[Al with 2 Cl] + HCl → [Al with 3 Cl] + HF. With 2 Cl, the Al atom has moved 3.6 Å from its site. With 3 Cl, the Al atom has moved 3.0 Å from its site. By a learned potential, the surface with 2 Cl on its Al atom and 2 F fewer is metastable by about 0.2 eV.", "r²SCAN+rVV10": 0.53, "HSE06-D3(BJ)": 0.37, "rev-vdW-DF2": 0.48, "RPBE": 0.55, "ωB97M-V": 0.48}, {"member": "α-AlF₃(11-20)", "note": "No reliable value was found."}]}, {"quantity": "the energy for the atom to leave with its ligands, in eV", "methods_and_checks": ["A model of a step in thermal atomic layer etching. Materials and reagents are varied systematically, so this pair needn't be a known or workable etch. Each value is the energy of its equation's right side less the left, so a large positive one is a very unfavourable step. What isn't in square brackets is a gas. Each gas is the one written molecule, though some would condense or form dimers, as those of Al and Ga do strongly. Plane-wave PAW DFT, with no zero-point terms. Learned potentials proposed the structures, r²SCAN+rVV10 converged them, and any other method is a single point on those. RPBE has no dispersion term, so can put a state that dispersion binds, as it does a large adsorbed molecule, far too high. This sort missed our check against the temperatures at which chlorosilanes and TiCl₄ begin to etch fluoride powders, which tests only an order. Over 17 cases, the energy of an atom's whole removal from one flat face in r²SCAN+rVV10 put 28 of 38 like pairs (74%) in the measured order, where the mark was 75% and chance gives 50%. Those cases rest on seven slabs, and no other ligand or sort of surface was tested. With two or more ligands on the atom, one search alone can miss a far lower form. "], "members": [{"member": "amorphous AlF₃", "note": "[Al with 3 Cl] → [vacancy] + AlCl₃. By a learned potential, the surface with 3 Cl on its Al atom and 3 F fewer is metastable by about 0.4 eV. Its own record lists a doubt.", "r²SCAN+rVV10": 3.34, "HSE06-D3(BJ)": 3.09, "rev-vdW-DF2": 2.79, "RPBE": 1.24, "ωB97M-V": 3.26}, {"member": "α-AlF₃(01-12) at its fivefold site", "note": "[Al with 3 Cl] → [vacancy] + AlCl₃. With 3 Cl, 1 Cl lies under the surface, and no way there was calculated. So that state's energy isn't that of binding on top. By a learned potential, the surface with 3 Cl on its Al atom and 3 F fewer is metastable by about 1.4 eV. In r²SCAN+rVV10 the vacancy can heal by 0.7 eV.", "r²SCAN+rVV10": 3.27, "HSE06-D3(BJ)": 2.98, "rev-vdW-DF2": 2.52, "ωB97M-V": 3.2}, {"member": "α-AlF₃(01-12) at its sixfold site", "note": "[Al with 3 Cl] → [vacancy] + AlCl₃. With 3 Cl, 1 Cl lies under the surface, and no way there was calculated. So that state's energy isn't that of binding on top. By a learned potential, the surface with 3 Cl on its Al atom and 3 F fewer is metastable by about 0.9 eV. In r²SCAN+rVV10 the vacancy can heal by 0.8 eV.", "r²SCAN+rVV10": 3.85, "HSE06-D3(BJ)": 3.65, "rev-vdW-DF2": 3.16, "RPBE": 1.31, "ωB97M-V": 3.79}, {"member": "α-AlF₃(01-12) with one added AlF₃ unit", "note": "[Al with 3 Cl] → [vacancy] + AlCl₃. With 3 Cl, the Al atom has moved 3.0 Å from its site.", "r²SCAN+rVV10": 2.88, "HSE06-D3(BJ)": 2.7, "rev-vdW-DF2": 2.37, "RPBE": 1.05, "ωB97M-V": 2.79}, {"member": "α-AlF₃(11-20)", "note": "No reliable value was found."}]}, {"quantity": "the energy of the whole removal from this site, in eV", "methods_and_checks": ["A model of a step in thermal atomic layer etching. Materials and reagents are varied systematically, so this pair needn't be a known or workable etch. Each value is the energy of its equation's right side less the left, so a large positive one is a very unfavourable step. What isn't in square brackets is a gas. Each gas is the one written molecule, though some would condense or form dimers, as those of Al and Ga do strongly. Plane-wave PAW DFT, with no zero-point terms. Learned potentials proposed the structures, r²SCAN+rVV10 converged them, and any other method is a single point on those. RPBE has no dispersion term, so can put a state that dispersion binds, as it does a large adsorbed molecule, far too high. This sort missed our check against the temperatures at which chlorosilanes and TiCl₄ begin to etch fluoride powders, which tests only an order. Over 17 cases, the energy of an atom's whole removal from one flat face in r²SCAN+rVV10 put 28 of 38 like pairs (74%) in the measured order, where the mark was 75% and chance gives 50%. Those cases rest on seven slabs, and no other ligand or sort of surface was tested. With two or more ligands on the atom, one search alone can miss a far lower form. "], "members": [{"member": "amorphous AlF₃", "note": "[surface] + 3 HCl → [vacancy] + AlCl₃ + 3 HF. Its own record lists a doubt.", "r²SCAN+rVV10": 5.06, "HSE06-D3(BJ)": 4.4, "rev-vdW-DF2": 4.41, "RPBE": 3.05, "ωB97M-V": 4.86}, {"member": "α-AlF₃(01-12) at its fivefold site", "note": "[surface] + 3 HCl → [vacancy] + AlCl₃ + 3 HF. In r²SCAN+rVV10 the vacancy can heal by 0.7 eV.", "r²SCAN+rVV10": 6.37, "HSE06-D3(BJ)": 5.7, "rev-vdW-DF2": 5.48, "RPBE": 3.85, "ωB97M-V": 6.12}, {"member": "α-AlF₃(01-12) at its sixfold site", "note": "[surface] + 3 HCl → [vacancy] + AlCl₃ + 3 HF. In r²SCAN+rVV10 the vacancy can heal by 0.8 eV.", "r²SCAN+rVV10": 6.43, "HSE06-D3(BJ)": 5.77, "rev-vdW-DF2": 5.53, "RPBE": 3.94, "ωB97M-V": 6.18}, {"member": "α-AlF₃(01-12) with one added AlF₃ unit", "note": "[surface] + 3 HCl → [vacancy] + AlCl₃ + 3 HF.", "r²SCAN+rVV10": 4.18, "HSE06-D3(BJ)": 3.66, "rev-vdW-DF2": 3.57, "RPBE": 2.43, "ωB97M-V": 3.97}, {"member": "α-AlF₃(11-20)", "note": "[surface] + 3 HCl → [vacancy] + AlCl₃ + 3 HF. In r²SCAN+rVV10 the vacancy can heal by 0.9 eV.", "r²SCAN+rVV10": 4.95, "HSE06-D3(BJ)": 4.38, "rev-vdW-DF2": 4.24, "RPBE": 2.85, "ωB97M-V": 4.71}], "agreement": {"margin": 0.03, "all methods but RPBE": {"on_each_member's_sign": {"agree": 5, "disagree": 0}, "on_each_pair's_order": {"agree": 9, "disagree": 0, "too_close_to_tell": 1}}, "all methods": {"on_each_member's_sign": {"agree": 5, "disagree": 0}, "on_each_pair's_order": {"agree": 9, "disagree": 0, "too_close_to_tell": 1}}, "HSE06-D3(BJ) against r²SCAN+rVV10": {"on_each_member's_sign": {"agree": 5, "disagree": 0}, "on_each_pair's_order": {"agree": 9, "disagree": 0, "too_close_to_tell": 1}, "mean_difference": -0.616, "mean_absolute_difference_as_percent_of_the_mean_size": 11.4, "mean_absolute_difference_in_changes_between_members_as_percent_of_their_mean_size": 6.6}, "rev-vdW-DF2 against r²SCAN+rVV10": {"on_each_member's_sign": {"agree": 5, "disagree": 0}, "on_each_pair's_order": {"agree": 10, "disagree": 0}, "mean_difference": -0.752, "mean_absolute_difference_as_percent_of_the_mean_size": 13.9, "mean_absolute_difference_in_changes_between_members_as_percent_of_their_mean_size": 13.9}, "ωB97M-V against r²SCAN+rVV10": {"on_each_member's_sign": {"agree": 5, "disagree": 0}, "on_each_pair's_order": {"agree": 10, "disagree": 0}, "mean_difference": -0.23, "mean_absolute_difference_as_percent_of_the_mean_size": 4.3, "mean_absolute_difference_in_changes_between_members_as_percent_of_their_mean_size": 2.4}, "RPBE against r²SCAN+rVV10": {"on_each_member's_sign": {"agree": 5, "disagree": 0}, "on_each_pair's_order": {"agree": 10, "disagree": 0}, "mean_difference": -2.17, "mean_absolute_difference_as_percent_of_the_mean_size": 40.3, "mean_absolute_difference_in_changes_between_members_as_percent_of_their_mean_size": 34.1}}}, {"quantity": "the energy to take up the last ligand from another reagent, in eV", "methods_and_checks": ["A model of a step in thermal atomic layer etching. Materials and reagents are varied systematically, so this pair needn't be a known or workable etch. Each value is the energy of its equation's right side less the left, so a large positive one is a very unfavourable step. What isn't in square brackets is a gas. Each gas is the one written molecule, though some would condense or form dimers, as those of Al and Ga do strongly. Plane-wave PAW DFT, with no zero-point terms. Learned potentials proposed the structures, r²SCAN+rVV10 converged them, and any other method is a single point on those. RPBE has no dispersion term, so can put a state that dispersion binds, as it does a large adsorbed molecule, far too high. This sort missed our check against the temperatures at which chlorosilanes and TiCl₄ begin to etch fluoride powders, which tests only an order. Over 17 cases, the energy of an atom's whole removal from one flat face in r²SCAN+rVV10 put 28 of 38 like pairs (74%) in the measured order, where the mark was 75% and chance gives 50%. Those cases rest on seven slabs, and no other ligand or sort of surface was tested. With two or more ligands on the atom, one search alone can miss a far lower form. "], "members": [{"member": "amorphous AlF₃", "note": "[Al with 2 Cl] + SiCl₄ → [Al with 3 Cl] + SiFCl₃. By a learned potential, the surface with 3 Cl on its Al atom and 3 F fewer is metastable by about 0.4 eV. Its own record lists a doubt.", "r²SCAN+rVV10": 0.37, "HSE06-D3(BJ)": 0.31, "rev-vdW-DF2": 0.38, "RPBE": 0.52}, {"member": "α-AlF₃(01-12) at its fivefold site", "note": "[Al with 2 Cl] + SiCl₄ → [Al with 3 Cl] + SiFCl₃. With 3 Cl, 1 Cl lies under the surface, and no way there was calculated. So that state's energy isn't that of binding on top. By a learned potential, the surface with 3 Cl on its Al atom and 3 F fewer is metastable by about 1.4 eV.", "r²SCAN+rVV10": 1.04, "HSE06-D3(BJ)": 0.95, "rev-vdW-DF2": 0.98, "ωB97M-V": 0.96}, {"member": "α-AlF₃(01-12) at its sixfold site", "note": "[Al with 2 Cl] + SiCl₄ → [Al with 3 Cl] + SiFCl₃. With 3 Cl, 1 Cl lies under the surface, and no way there was calculated. So that state's energy isn't that of binding on top. By a learned potential, the surface with 3 Cl on its Al atom and 3 F fewer is metastable by about 0.9 eV.", "r²SCAN+rVV10": 0.79, "HSE06-D3(BJ)": 0.63, "rev-vdW-DF2": 0.68, "RPBE": 0.58, "ωB97M-V": 0.71}, {"member": "α-AlF₃(01-12) with one added AlF₃ unit", "note": "[Al with 2 Cl] + SiCl₄ → [Al with 3 Cl] + SiFCl₃. With 2 Cl, the Al atom has moved 3.6 Å from its site. With 3 Cl, the Al atom has moved 3.0 Å from its site. By a learned potential, the surface with 2 Cl on its Al atom and 2 F fewer is metastable by about 0.2 eV.", "r²SCAN+rVV10": -0.02, "HSE06-D3(BJ)": -0.07, "rev-vdW-DF2": 0.0, "RPBE": 0.08, "ωB97M-V": -0.04}, {"member": "α-AlF₃(11-20)", "note": "No reliable value was found."}]}, {"quantity": "the energy of the whole removal from this site by that reagent, in eV", "methods_and_checks": ["A model of a step in thermal atomic layer etching. Materials and reagents are varied systematically, so this pair needn't be a known or workable etch. Each value is the energy of its equation's right side less the left, so a large positive one is a very unfavourable step. What isn't in square brackets is a gas. Each gas is the one written molecule, though some would condense or form dimers, as those of Al and Ga do strongly. Plane-wave PAW DFT, with no zero-point terms. Learned potentials proposed the structures, r²SCAN+rVV10 converged them, and any other method is a single point on those. RPBE has no dispersion term, so can put a state that dispersion binds, as it does a large adsorbed molecule, far too high. This sort missed our check against the temperatures at which chlorosilanes and TiCl₄ begin to etch fluoride powders, which tests only an order. Over 17 cases, the energy of an atom's whole removal from one flat face in r²SCAN+rVV10 put 28 of 38 like pairs (74%) in the measured order, where the mark was 75% and chance gives 50%. Those cases rest on seven slabs, and no other ligand or sort of surface was tested. With two or more ligands on the atom, one search alone can miss a far lower form. "], "members": [{"member": "amorphous AlF₃", "note": "[surface] + 3 SiCl₄ → [vacancy] + AlCl₃ + 3 SiFCl₃. Its own record lists a doubt.", "r²SCAN+rVV10": 3.43, "HSE06-D3(BJ)": 3.09, "rev-vdW-DF2": 2.97, "RPBE": 1.66, "ωB97M-V": 3.29}, {"member": "α-AlF₃(01-12) at its fivefold site", "note": "[surface] + 3 SiCl₄ → [vacancy] + AlCl₃ + 3 SiFCl₃. In r²SCAN+rVV10 the vacancy can heal by 0.7 eV.", "r²SCAN+rVV10": 4.74, "HSE06-D3(BJ)": 4.39, "rev-vdW-DF2": 4.04, "RPBE": 2.47, "ωB97M-V": 4.55}, {"member": "α-AlF₃(01-12) at its sixfold site", "note": "[surface] + 3 SiCl₄ → [vacancy] + AlCl₃ + 3 SiFCl₃. In r²SCAN+rVV10 the vacancy can heal by 0.8 eV.", "r²SCAN+rVV10": 4.8, "HSE06-D3(BJ)": 4.46, "rev-vdW-DF2": 4.1, "RPBE": 2.55, "ωB97M-V": 4.61}, {"member": "α-AlF₃(01-12) with one added AlF₃ unit", "note": "[surface] + 3 SiCl₄ → [vacancy] + AlCl₃ + 3 SiFCl₃.", "r²SCAN+rVV10": 2.55, "HSE06-D3(BJ)": 2.35, "rev-vdW-DF2": 2.13, "RPBE": 1.05, "ωB97M-V": 2.41}, {"member": "α-AlF₃(11-20)", "note": "[surface] + 3 SiCl₄ → [vacancy] + AlCl₃ + 3 SiFCl₃. In r²SCAN+rVV10 the vacancy can heal by 0.9 eV.", "r²SCAN+rVV10": 3.32, "HSE06-D3(BJ)": 3.07, "rev-vdW-DF2": 2.8, "RPBE": 1.47, "ωB97M-V": 3.15}], "agreement": {"margin": 0.03, "all methods but RPBE": {"on_each_member's_sign": {"agree": 5, "disagree": 0}, "on_each_pair's_order": {"agree": 9, "disagree": 0, "too_close_to_tell": 1}}, "all methods": {"on_each_member's_sign": {"agree": 5, "disagree": 0}, "on_each_pair's_order": {"agree": 9, "disagree": 0, "too_close_to_tell": 1}}, "HSE06-D3(BJ) against r²SCAN+rVV10": {"on_each_member's_sign": {"agree": 5, "disagree": 0}, "on_each_pair's_order": {"agree": 9, "disagree": 0, "too_close_to_tell": 1}, "mean_difference": -0.296, "mean_absolute_difference_as_percent_of_the_mean_size": 7.9, "mean_absolute_difference_in_changes_between_members_as_percent_of_their_mean_size": 6.6}, "rev-vdW-DF2 against r²SCAN+rVV10": {"on_each_member's_sign": {"agree": 5, "disagree": 0}, "on_each_pair's_order": {"agree": 10, "disagree": 0}, "mean_difference": -0.56, "mean_absolute_difference_as_percent_of_the_mean_size": 14.9, "mean_absolute_difference_in_changes_between_members_as_percent_of_their_mean_size": 13.5}, "ωB97M-V against r²SCAN+rVV10": {"on_each_member's_sign": {"agree": 5, "disagree": 0}, "on_each_pair's_order": {"agree": 10, "disagree": 0}, "mean_difference": -0.166, "mean_absolute_difference_as_percent_of_the_mean_size": 4.4, "mean_absolute_difference_in_changes_between_members_as_percent_of_their_mean_size": 2.5}, "RPBE against r²SCAN+rVV10": {"on_each_member's_sign": {"agree": 5, "disagree": 0}, "on_each_pair's_order": {"agree": 10, "disagree": 0}, "mean_difference": -1.93, "mean_absolute_difference_as_percent_of_the_mean_size": 51.2, "mean_absolute_difference_in_changes_between_members_as_percent_of_their_mean_size": 34.1}}}]}